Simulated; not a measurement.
{"formula": "La5Si2As2", "space_group": "Cmce", "property": "electric field gradients and quadrupole couplings", "method": {"name": "r²SCAN+rVV10", "program": "dft", "known_error": "In our tests on 74 crystals, none a known magnet or with a U, 83 quadrupole couplings lay typically 10% from the measured ones, but small ones can be far off, and in four salts with nearly degenerate d orbitals Fe's Mössbauer splittings were mostly 1.6 to 3 times too large."}, "notes": ["The gradients are for atoms at rest. Vzz is the tensor's principal value of largest size. A coupling is the size of eQVzz/h, for the isotope's tabulated quadrupole moment Q (Stone, IAEA, INDC(NDS)-0833, 2021). A site's number counts its element's sites in the structure's order.", "The gradients are those of the magnetic state, whose order, uneven filling of the orbitals or slight distortion can give a site a gradient or an asymmetry that the structure's symmetry forbids. Where it makes a site's atoms differ, the largest is given. An NQR line leaves out the hyperfine field of that order, which would split it."], "caution": "Some of these results are doubtful; see the notes after them.", "structure": {"cell": {"a": 15.324, "b": 8.023, "c": 8.106}, "sites": [["La", "4a", 0, 0, 0], ["La", "16g", 0.1388, 0.1767, 0.3285], ["Si", "8f", 0, 0.1107, 0.611], ["As", "8d", 0.203, 0, 0]], "relaxed_in": "r²SCAN+rVV10", "starting_structure": "a calculated one from the Alexandria database"}, "values": {"sites": {"La1": {"Vzz_1e21_V_per_m2": -1.11, "asymmetry": 0.87, "isotope": "139La", "quadrupole_coupling_size_MHz": 5.51, "highest_NQR_line_MHz": 1.09}, "La2": {"Vzz_1e21_V_per_m2": 9.05, "asymmetry": 0.26, "isotope": "139La", "quadrupole_coupling_size_MHz": 45.1, "highest_NQR_line_MHz": 9.6}, "Si": {"Vzz_1e21_V_per_m2": 3.05, "asymmetry": 0.09}, "As": {"Vzz_1e21_V_per_m2": 3.11, "asymmetry": 1.0, "isotope": "75As", "quadrupole_coupling_size_MHz": 23.4, "highest_NQR_line_MHz": 13.5}}}, "ground_state": {"method": "r²SCAN+rVV10", "program": "dft", "energy_above_hull_meV_per_atom": 13, "magnetic_order": "ferromagnetic"}, "notes_on_the_results": {"notes": ["By Löwdin's projections, As's p orbital along the axis of Vzz holds 1.29 electrons, and the two across it 1.30 each on average. These counts move charge from anions to cations, so they compare only between sites with like neighbours, and to about 0.03 electron. In our tests an imbalance of under 0.2 electron followed the gradient poorly.", "At La1, La2 and Si, a coarser mesh of k-points may change the gradient by up to a quarter, or by 0.04 × 10²¹ V/m² where it is small.", "Where the asymmetry is near 1, Vzz's sign and axis say little.", "The remaining notes are on the crystal's structure and ground state.", "DFT often gives a metal weak moments that the real one lacks, so this one's may not be real."]}, "run_times": {"this_property": ["r²SCAN+rVV10 single point with electric field gradients, 2 runs (18 atoms, spin-polarised): 95 s (200 k-points) and 2.4 min (448 k-points) on 16 vCPUs (AMD EPYC).", "r²SCAN+rVV10 single point (18 atoms, 200 k-points, spin-polarised): 1.9 min on 16 vCPUs (AMD EPYC).", "Together these used 94 vCPU-minutes."]}}